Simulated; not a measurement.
{"step": "Mo((CH3)3CN)2(N(CH3)2)2* → Mo(CH3C(CH2)(CH3)N)((CH3)3CN)(N(CH3)2)2* + H*", "covered_by": "O*, 16 in the cell, or 9.1 a nm²", "face": "Mo(110)", "about": "Part of a network of reactions for the thermal atomic layer deposition of Mo on itself. The slab was cut from the crystal at rev-vdW-DF2's lattice (a = 3.149 Å), and is 6.7 Å thick, with its lowest 50% of atoms held. In rev-vdW-DF2's tests of this slab with Cl, CO and an adatom, a finer k-mesh than the energies' moved an energy of adsorption by up to 0.03 eV (1.5%), a wider cell (where the site was the same) by 0.02 eV (0.8%), and more held layers by 0.02 eV (0.9%), where the percentages are of those energies' mean size. ", "method": "Plane-wave PAW DFT in our DFT code. rev-vdW-DF2 made the structures and vibrations, from starts that learned potentials proposed, and r²SCAN+rVV10, optB88-vdW and RPBE are single points on those structures. optB88-vdW is close kin to rev-vdW-DF2, so their agreement shows little. RPBE has no dispersion, so it binds large fragments too weakly, to the slab and to each other. A star marks what is adsorbed. Energies are electronic, with no zero-point energy unless they say so. PET-MAD ran with D3 dispersion. The slab is Mo100, with its lowest 50 atoms held, in a cell of 1.75 nm² by 27.5 Å, with a dipole correction. Its k-mesh is 2×2 shifted for structures and 3×3 for energies, which are extrapolated from a Gaussian smearing of 0.2 eV. Each energy had a search for lower electronic states. rev-vdW-DF2's also tested for a magnet, and the other methods have spin only where it found one. In a bond or a structure the slab's atoms are marked (s) and the layer's (l), and z is from the slab's highest atom under the layer alone. Atoms count as bonded within 1.22 times the sum of their covalent radii plus 0.1 Å, and hollows of different stacking aren't told apart. Wavenumbers are with the slab held still, so by the reduced mass the stretch of a bond to one of its atoms is too low, by up to about half where that atom is much the lighter. The layer is held still too, so the stretch of a heavy atom's bond to one of its light atoms can be several times too low. The layer's copies are spectators, and whatever the equation names is added to them. Every structure has that same count, which stay whole on the slab but are arranged anew, and its energy is taken against the layer alone, as its own search arranged it, which needn't be the lowest way. What is added can squeeze the spectators into the rest of a small cell, which can cost more than on a wide face at this coverage. Only a metal atom that is added, bare or in a complex, may bond to spectators, and not if one of its ligands is their like. Any other bond to one counts as another species, and so as another step. Whether such a layer would form, or last at a process's temperature, isn't tested here. Each reactant and product is at its lowest found, in a cell of its own with the whole layer. But Mo((CH3)3CN)2(N(CH3)2)2* was sought by landing the free molecule, so a lower form may lie behind a barrier. A path may pass through such a form, and the values still count from the given one.", "the_layer_alone_in_rev-vdW-DF2": {"copies_by_their_bonds": {"O to 3 Mo": 15, "O to 4 Mo": 1}}, "search": "The learned potential PET-MAD began 18 scans and 40 guesses with the bonds half made, tried tops in 64 further arrangements of the spectators, and refined the lowest. DFT tried 3 of its lowest paths, and a lower one may exist. Moves between sites, of the spectators too, are taken to be faster than the step.", "known_errors": ["Against 15 barriers of small molecules on Ru, Rh, Ir and NiAl, derived from measurements (three are those of functionals that match molecular beams, one of them RPBE), the mean absolute error was 0.41 eV (46% of the mean size) in rev-vdW-DF2, 0.50 (55%) in r²SCAN+rVV10, 0.35 (39%) in optB88-vdW and 0.16 (18%) in RPBE. On average rev-vdW-DF2 put the 7 from the gas 0.56 eV (77%) too low, the 5 splittings on the surface 0.29 eV (31%) too low and the 3 recombinations 0.28 eV (22%) too high. In rev-vdW-DF2, 29 differences between them of over 0.2 eV (0.87 on average) were 58% off, and 86% had the right sign. So rev-vdW-DF2 missed our pass mark (0.2 eV and 25%, with differences under 50% off and 85% right in sign). RPBE met it. Trends between faces are barely tested. No measured case had a halogen, a precursor or a large ligand, or was on Mo or a silicide.", "In all 26 whole reactions that were checked against tabulated enthalpies (of metal halides, carbonyls and RuO₄), all four methods put the way from the gaseous precursor to the film too far uphill, by a mean 1.6 to 1.9 eV a molecule (47% to 57% of the mean size). Their spread doesn't show this error, and how it's shared among the steps is unknown.", "That check is of clean faces. Among spectators only two values were checked, water's binding among O on Ru and CO's barrier to burning among O on Rh (with 0.44 of a layer, against the measured 0.5), and the mean absolute error was 0.18 eV (20% of the mean size) in rev-vdW-DF2, 0.33 (37%) in r²SCAN+rVV10, 0.18 (21%) in optB88-vdW and 0.27 (30%) in RPBE. These are too few for a pass.", "A lower arrangement may exist. A fragment that is no step's reactant has seldom had such a start.", "Of 161 random states and tops on covered faces, a search twice as long from another seed found one lower by over 0.1 eV for 29 (18%), by 1.12 eV at most, and only a higher one for 25. It found one for 1 of the 2 that had none.", "In 14 random cases with no spin in the narrower cells, VASP's r²SCAN+rVV10 gave the saddles' heights over their two ends within 0.008 eV of this program's on average (1.0% of their mean size), and 0.04 eV at worst."], "outcome": "The top is a saddle that was converged on DFT's forces, with a negative curvature along its mode. DFT relaxations from its two sides gave the structures before and after it. Those could stop at 0.05 eV/Å, so either may be a shelf and no true minimum.", "top_above_the_reactants_eV": {"covered": {"rev-vdW-DF2": 1.29, "r²SCAN+rVV10": 1.36, "optB88-vdW": 1.37, "RPBE": 1.48, "range": "0.19 eV, 14% of their mean size (0.08 eV without RPBE)"}, "clean": {"rev-vdW-DF2": 0.76, "r²SCAN+rVV10": 0.8, "optB88-vdW": 0.86, "RPBE": 0.95}}, "top_above_the_free_molecule_eV": {"covered": {"rev-vdW-DF2": -1.7, "r²SCAN+rVV10": -2.18, "optB88-vdW": -1.69, "RPBE": 3.35, "range": "5.53 eV, 248% of their mean size (0.49 eV without RPBE)", "signs": "differ, but only by RPBE's"}, "clean": {"rev-vdW-DF2": -3.92, "r²SCAN+rVV10": -4.48, "optB88-vdW": -3.82, "RPBE": 0.51}}, "rise_of_the_top_from_the_clean_face_eV": {"rev-vdW-DF2": 2.22, "r²SCAN+rVV10": 2.3, "optB88-vdW": 2.13, "RPBE": 2.84, "range": "0.71 eV, 30% of their mean size (0.17 eV without RPBE)", "signs": "agree"}, "entrance": "PET-MAD pressed the molecule through the layer onto the slab and lifted it off in several ways, and DFT relaxed only the highest point of the lowest one or two, with the height of its centre held and springs that keep its bonds from stretching far, which can raise it. A point whose layer then moved by over 0.8 Å is passed over, so the easiest way in may be lower. It lay 3.5 Å from the slab, and at -0.67 eV against the free molecule in rev-vdW-DF2. So no clear barrier over the gas was seen, but the potential may hide one further in. The layer moved by up to 0.5 Å in that relaxation, so a point further in may lie higher.", "rates": {"about": "By transition-state theory, at kT/h over the highest in free energy of the top and the two sides, with no tunnelling, diffusion or count of equivalent paths. Where two fragments meet, a constant is per site, and is to be multiplied by both coverages. The adsorbate's atoms vibrate harmonically on a rigid slab, with imaginary modes and those under 50 cm⁻¹ raised to that, which understates the entropy of what is loosely bound. They leave out the layer's own vibrations and the entropy of its arrangements. The products apart have no energy here, so no rise to them is counted.", "°C": [200, 300, 400], "forward": {"rev-vdW-DF2_zero_point_change_to_the_top_eV": -0.14, "rev-vdW-DF2_prefactor_over_the_top_at_300_°C_per_s": "7.3e+12", "log10_rate_constant_per_s": {"rev-vdW-DF2": [0.6, 2.8, 4.3], "r²SCAN+rVV10": [-0.1, 2.2, 3.8], "optB88-vdW": [-0.2, 2.1, 3.7], "RPBE": [-1.4, 1.1, 2.9], "range": [2.0, 1.7, 1.4], "range_without_RPBE": [0.8, 0.7, 0.6]}}, "from_the_gas": {"about": "Of an ideal gas that is trapped at every collision, and then either leaves or takes this step, on 15 sites a nm². It assumes a free way to where the path begins, which may be a ready hole in the layer, so the real chance may be orders of magnitude lower.", "collisions_per_site_and_s_at_10_Pa": [4500.0, 4100.0, 3700.0], "log10_chance_per_collision_if_the_way_in_is_free": {"rev-vdW-DF2": [0.0, 0.0, -0.2], "r²SCAN+rVV10": [0.0, 0.0, 0.0], "optB88-vdW": [0.0, 0.0, -0.2], "RPBE": [-48.1, -41.9, -37.5], "range": [48.1, 41.9, 37.5], "range_without_RPBE": [0.0, 0.0, 0.2]}}}, "in_rev-vdW-DF2": {"apart": {"Mo((CH3)3CN)2(N(CH3)2)2*": "Mo to 4 Mo; N to 1 Mo (×4); C to 1 Mo", "H*": "H to 3 Mo"}, "along_the_path": {"before": {"eV_against_the_top_on_the_structures_mesh": -1.05, "parting_C11–H13_Å": 1.1, "bonded": "Mo to 4 Mo; N to 1 Mo (×4)"}, "top": {"eV_against_the_top_on_the_structures_mesh": 0.0, "parting_C11–H13_Å": 1.62, "bonded": "Mo to 4 Mo; C to 1 Mo; H to 1 Mo; N to 1 Mo (×4)"}, "after": {"eV_against_the_top_on_the_structures_mesh": -0.41, "parting_C11–H13_Å": 2.35, "bonded": "Mo to 4 Mo; C to 1 Mo; H to 3 Mo; N to 1 Mo (×4)"}}, "at_the_top": {"bonds_to_the_slab_Å": {"Mo1–Mo(s)": [2.68, 2.69, 2.79, 2.81], "C11–Mo(s)": [2.42], "H13–Mo(s)": [1.84], "N15–Mo(s)": [1.97], "N29–Mo(s)": [1.96], "N34–Mo(s)": [2.27], "N43–Mo(s)": [2.26]}, "own_bonds_Å": {"C2–C6": 1.54, "C6–C7": 1.54, "C6–C11": 1.53, "Mo1–N15": 2.05, "C6–N15": 1.49, "C16–C20": 1.54, "C20–C21": 1.55, "C20–C25": 1.54, "Mo1–N29": 2.11, "C20–N29": 1.51, "Mo1–N34": 2.16, "C30–N34": 1.47, "N34–C35": 1.47, "Mo1–N43": 2.17, "C39–N43": 1.48, "N43–C44": 1.46}, "bader_charge_e": -1.26, "bader_charges_e": {"Mo1": 1.22, "C2": 0.01, "C6": 0.34, "C7": 0.02, "C11": -0.2, "N15": -1.09, "C16": 0.02, "C20": 0.31, "C21": 0.02, "C25": 0.01, "N29": -1.09, "C30": 0.29, "N34": -1.09, "C35": 0.29, "C39": 0.28, "N43": -1.1, "C44": 0.29}, "work_function_eV": {"the_layer_alone": 5.62, "with_it": 4.45}, "wavenumbers_cm-1": "1030i 73 88 94 105 108 115 125 132 144 147 161 171 185 189 199 210 214 227 231 242 247 253 265 276 288 289 303 308 309 319 364 374 385 407 417 424 435 442 455 462 497 503 509 518 539 549 552 573 609 731 763 813 856 884 890 894 897 920 924 932 938 970 993 995 1001 1002 1025 1054 1061 1067 1105 1107 1118 1119 1119 1128 1156 1160 1174 1176 1181 1185 1336 1338 1347 1358 1362 1373 1377 1392 1406 1409 1412 1415 1419 1420 1423 1426 1429 1431 1433 1440 1445 1447 1453 1458 1463 1470 1476 1485 1592 2880 2883 2915 2927 2929 2931 2933 2951 2959 2959 2966 2972 2973 2992 2996 2997 3000 3001 3023 3027 3033 3040 3045 3049 3078 3085 3097 3119 3130", "to_the_nearest_spectators_Å": ["H37–O(l) 2.10", "H41–O(l) 2.10", "H4–O(l) 2.13"], "structure_Å": "Mo1 0.00 0.00 1.98; C2 -2.53 3.23 3.36; H3 -3.44 3.55 3.89; H4 -2.47 3.84 2.45; H5 -1.67 3.47 3.99; C6 -2.65 1.72 3.07; C7 -2.49 1.02 4.43; H8 -2.69 -0.05 4.39; H9 -3.18 1.47 5.17; H10 -1.46 1.18 4.81; C11 -4.03 1.46 2.46; H12 -4.32 0.40 2.54; H13 -4.02 2.56 1.27; H14 -4.84 2.03 2.94; N15 -1.66 1.20 2.09; C16 3.87 -1.23 3.54; H17 4.06 -0.17 3.41; H18 4.47 -1.79 2.81; H19 4.22 -1.52 4.54; C20 2.38 -1.65 3.44; C21 2.43 -3.19 3.60; H22 1.48 -3.64 3.88; H23 3.15 -3.41 4.40; H24 2.80 -3.68 2.69; C25 1.60 -1.04 4.62; H26 1.83 -1.59 5.55; H27 0.51 -1.11 4.48; H28 1.86 0.01 4.80; N29 1.73 -1.20 2.15; C30 0.57 3.01 2.67; H31 0.35 2.87 3.75; H32 -0.38 3.24 2.17; H33 1.26 3.87 2.60; N34 1.19 1.80 2.12; C35 2.47 1.71 2.85; H36 2.28 1.54 3.92; H37 3.04 2.65 2.76; H38 3.08 0.90 2.45; C39 -0.64 -2.93 2.86; H40 0.34 -3.19 2.47; H41 -1.29 -3.81 2.80; H42 -0.55 -2.66 3.93; N43 -1.21 -1.79 2.11; C44 -2.61 -1.78 2.52; H45 -2.71 -1.71 3.62; H46 -3.14 -0.91 2.10; H47 -3.11 -2.72 2.25; Mo(s) -0.96 -1.39 -0.11; Mo(s) -1.68 1.23 0.12; Mo(s) 1.78 -1.24 0.19; Mo(s) 1.00 1.38 -0.10; Mo(s) -4.38 1.21 0.08; O(l) 4.10 3.01 0.99; O(l) -1.48 -4.87 0.99; O(l) -2.24 5.41 1.02"}}, "notes": ["In RPBE the reactant lies above the free molecule at this structure, so barriers and rates from that state mean little there."], "run_times": ["a search for a fragment's layers with the learned potential PET-MAD (137 atoms): 3,365 s on 16 vCPUs (AMD EPYC).", "anneals by molecular dynamics, and relaxations with a learned potential, and not DFT (116 atoms): 121 s on one shared H100.", "relaxations with a learned potential, and not DFT (116 atoms): 2 s on one shared H100.", "rev-vdW-DF2 relaxation of a slab in our DFT code, 4 runs (116 atoms): 97 to 156 s each on 16 vCPUs (AMD EPYC).", "rev-vdW-DF2 single point on a slab in our DFT code, with a search for lower electronic states, 2 runs (116 atoms): 69 to 389 s each on 16 vCPUs (AMD EPYC).", "a search for a fragment's poses with the learned potential PET-MAD (147 atoms): 1,526 s on 16 vCPUs (AMD EPYC).", "a search for a step's saddles with the learned potential PET-MAD, 2 runs (147 to 163 atoms): 1,020 to 1,823 s each on 16 vCPUs (AMD EPYC).", "a search for a fragment's poses among spectators with the learned potential PET-MAD (163 atoms): 1,954 s on 16 vCPUs (AMD EPYC).", "rev-vdW-DF2 search for a saddle and its ends in our DFT code, with the learned potential PET-MAD choosing the steps (163 atoms): 3,331 s on 16 vCPUs (AMD EPYC).", "a run of our DFT code that needed more memory, 2 runs (116 to 163 atoms): 295 to 453 s each on 16 vCPUs (AMD EPYC).", "rev-vdW-DF2 single point on a slab in our DFT code, with a search for lower electronic states, 2 runs (116 to 163 atoms): 346 to 464 s each on 32 vCPUs (AMD EPYC).", "r²SCAN+rVV10 single point on a slab in our DFT code, with a search for lower electronic states, 2 runs (116 to 163 atoms): 445 to 479 s each on 16 vCPUs (AMD EPYC).", "optB88-vdW single point on a slab in our DFT code, with a search for lower electronic states, 2 runs (116 to 163 atoms): 127 to 182 s each on 16 vCPUs (AMD EPYC).", "RPBE single point on a slab in our DFT code, with a search for lower electronic states, 2 runs (116 to 163 atoms): 114 to 158 s each on 16 vCPUs (AMD EPYC).", "rev-vdW-DF2 force constants of an adsorbate by finite differences in our DFT code, 8 runs (163 atoms): 1,899 to 3,143 s each on 16 vCPUs (AMD EPYC, Intel Xeon)."]}